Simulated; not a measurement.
{"formula": "InGaO3", "space_group": "R-3", "property": "self-trapping of a carrier as a small polaron", "of": {"carrier": "electron"}, "method": {"name": "r²SCAN supercell at one k-point, searched from several distortions in PBEsol, with the carrier's self-interaction avoided by taking its energy from an orbital of the distorted, neutral cell and its forces from a run with a twentieth of it", "program": "VASP 6.6.1, with our DFT code for the permittivities", "known_error": "In 34 cases in oxides and halides, of which only three were free holes, it agreed with measurement on whether a carrier traps itself."}, "notes": ["A starting distortion around a single atom was calculated for In and Ga, and for no other element.", "The remaining notes are on the crystal's structure and ground state.", "The gap of an oxide of Zn, Cd, In or tetravalent Sn in r²SCAN is often half the real one."], "values": {"trapping_energy_eV": 0.0}, "structure": {"cell": {"a": 5.226, "c": 14.113}, "sites": [["In", "6c", 0, 0, 0.1382], ["Ga", "6c", 0, 0, 0.3504], ["O", "18f", 0.0223, 0.3797, 0.9216]], "relaxed_in": "r²SCAN", "starting_structure": "a calculated one from the Alexandria database"}, "ground_state": {"method": "r²SCAN", "program": "our DFT code", "energy_above_hull_meV_per_atom": 44, "magnetic_order": "none"}, "notes_on_the_results": {"notes": ["The supercell has 80 atoms, and its images lie 10.5 Å apart. In that cell, at one mean-value k-point, away from Γ, VASP relaxed three starting distortions with PBEsol, in which none bound the electron, and then the likeliest of them with r²SCAN. In r²SCAN, at that k-point, the undistorted cell's lowest empty orbital is 49% on O, 32% on In and 19% on Ga, counting only what lies within spheres about the atoms, which would miss much of it if it is s-like.", "No self-trapped electron was found. From the likeliest starting structure it spread too far to count as localised in both functionals, even when the forces that it exerts on the atoms were artificially increased. So the trapping energy is given as 0. A large polaron, wider than the cell, isn't ruled out.", "The remaining notes are on the crystal's structure and ground state.", "The crystal lies 44 meV per atom above another structure of this formula, a measured one (COD 4031807) in space group P6_3/mmc."]}, "run_times": {"this_property": ["Our DFT code, r²SCAN single point (10 atoms, 98 k-points): 7 s on 4 vCPUs (AMD EPYC).", "Our DFT code, r²SCAN DFPT Γ-point phonons, permittivity and Born charges with their ground state (10 atoms, 5×5×5 k-mesh, further k-points of its own for the field's response): 31 s on 16 vCPUs (AMD EPYC).", "pydefect, finite-size charge corrections: 2 s on 4 vCPUs (AMD EPYC)."]}}